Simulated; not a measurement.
{"formula": "Ca3Zn4Al2", "space_group": "C2/m", "property": "optical response and colour of a metal", "method": {"name": "r²SCAN", "program": "dft", "known_error": "In our tests on 21 metals, its reflectance near 633 nm missed the measured one by 4 percentage points in the median, but by 19 to 28 in copper, TiN and AuAl₂, and in an earlier test by 38 in VN."}, "notes": ["The spectrum is that of independent particles, without local fields or spin–orbit coupling. The free electrons' damping isn't calculated, but taken as 0.1 eV. The transitions between bands are smeared by 0.1 eV, and their lifetimes, which would smooth peaks and dips, are left out.", "A reflectance is a flat surface's at normal incidence, and the colour is that of its mirror reflection in daylight. They and ε are means over polarisations. The film is free-standing and has that mean ε, and the sunlight is AM1.5G. The sphere is far smaller than the wavelength, and a value for a range is a mean over photon energy.", "The lowest plasmon is taken as the first energy at which ε₁ rises through zero with an ε₂ under 2, or under 5 if that zero is sharp. The strongest peak of energy loss can lie far higher. Over 8 eV ε₁ often grazes zero, so the plasmon can be many eV wide, and another zero could have counted. Its energy hasn't been tested against measurement."], "structure": {"cell": {"a": 10.936, "b": 4.467, "c": 8.57, "beta": 110.93}, "sites": [["Ca", "2a", 0, 0, 0], ["Ca", "4i", 0.3609, 0, 0.3119], ["Zn", "4i", 0.0887, 0, 0.4223], ["Zn", "4i", 0.2733, 0, 0.9353], ["Al", "4i", 0.3426, 0, 0.6767]], "relaxed_in": "r²SCAN", "starting_structure": "a calculated one from the Alexandria database"}, "values": {"unscreened_plasma_energy_of_free_electrons_eV": 4.31, "least_unscreened_plasma_energy_over_polarisations_eV": 3.67, "polarisation_of_plasmon_and_onset": "in the direction in which the crystal conducts best", "lowest_plasmon_eV": 12.31, "interband_onset_eV": null, "reflectance_percent": {"450 nm": 57, "550 nm": 64, "633 nm": 67, "650 nm": 67}, "permittivity_at_633_nm": {"ε1": -12, "ε2": 17}, "interband_ε2": {"0.5 eV": 79, "0.75 eV": 44, "1 eV": 31, "1.25 eV": 26, "1.5 eV": 27, "2 eV": 16, "3 eV": 6.2, "5 eV": 4.6}, "plasmonic_quality_−ε1/ε2_at_633_nm": 0.68, "colour_CIELAB": {"L*": 84, "a*": -1, "b*": 6, "C*": 6}, "sunlight_absorbed_by_an_opaque_piece_percent": 34, "daylight_through_a_10_nm_film_percent": 30, "width_of_hyperbolic_range_eV": 0.0, "absorption_of_a_small_sphere_in_water_um2_per_um3": {"400 to 700 nm": 25, "700 to 1350 nm": 4.9}, "mean_interband_ε2_from_800_to_2500_nm": 37}, "ground_state": {"method": "r²SCAN", "program": "dft", "energy_above_hull_meV_per_atom": 21, "magnetic_order": "none"}, "notes_on_the_results": {"notes": ["The free electrons' plasma energy is 4.31 eV (4.8 along b, 4.4 at 45° from a and 3.7 at 24° from c). The plasmon is given for light polarised in the direction in which the crystal conducts best. With the transitions between bands, the lowest plasmon lies at 12.31 eV, where that polarisation's ε₁ rises through zero and ε₂, with the free electrons' part, is 0.29.", "Up to 8 eV, the mean ε₂ of the transitions between bands has a local peak of 8.0 at 3.7 eV. For light polarised in the direction in which the crystal conducts best, the ε₂ of the transitions between bands is already over 1 at 0.3 eV, the lowest energy that is looked at, so no onset is given. A clear window, in which it stays under 1 just above the plasmon, is looked for only where the plasmon lies under 5 eV.", "At 633 nm, depending on the polarisation, the reflectance runs from 61 to 70%, a contrast of 9 points.", "The absorption of a small sphere of it in water has no strong, clear peak between 0.5 and 5 eV, but rises to 114 μm² per μm³ by 5 eV. The sphere's plasmon needs ε₁ near −3.5 and a small ε₂."]}, "run_times": {"this_property": ["r²SCAN single point with independent-particle optics (9 atoms, 375 k-points, 114 bands, k·p interpolation between the k-points): 43 s on 16 vCPUs (AMD EPYC)."]}}